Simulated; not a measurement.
{"formula": "Ir7Sn4B3", "space_group": "P6_3/m", "property": "orbital make-up of the electronic states", "method": {"name": "r²SCAN, with Löwdin's projections of the states", "program": "our DFT code", "known_error": "In our tests on 61 crystals, our DFT code and VASP agreed within 0.05 eV on a centre and 1 point on a share nine times in ten, but another choice of orbitals often changes a share by 10 to 60% of itself, and typically moves a centre by 0.1 eV, or by 0.3 for an early metal's d and 0.7 for a metal's p."}, "notes": ["Our DFT code projects the states on free atoms' orbitals, made orthogonal by Löwdin's method, and our own script averages over energy, so counts and shares are approximate.", "A shell's centre is the mean energy of the middle 80% of its filled states, over all its element's atoms, and its marks are the means around their 10% and 90% points. Its count includes its share of the bonds, so a formally empty shell has one too.", "Energies are from the Fermi level, and states are counted down to −12 eV, or −17 for Sn 5s, Sn 5p and B 2p. A shell may have gaps between its marks, so its centre is a mean and needn't be a level. Weight in a distant band can pull a mark far out, and the centre too.", "Densities of states are of both spins, and are converged to about 5%, except beside narrow peaks and in dips. Those at the Fermi level are averaged over about 0.1 eV, so beside a steep edge they take in its tail.", "The rest of the states lies in shells that aren't named, such as most elements' outer s, or in no orbital, as between the atoms. Most metals' empty p shells aren't projected on, so their neighbours' counts and shares take in part of that weight.", "These states are calculated without spin–orbit coupling, which would split Ir 5d and Sn 5p."], "values": {"filled_shells": {"Ir 5d": {"electrons_per_atom": 8.0, "centre_eV": -3.45, "lower_mark_eV": -6.7, "upper_mark_eV": -1.1}, "Sn 5s": {"electrons_per_atom": 1.4, "centre_eV": -8.16, "lower_mark_eV": -10.8, "upper_mark_eV": -3.4}, "Sn 5p": {"electrons_per_atom": 2.5, "centre_eV": -4.35, "lower_mark_eV": -8.7, "upper_mark_eV": -1.6}, "B 2p": {"electrons_per_atom": 2.5, "centre_eV": -5.14, "lower_mark_eV": -7.8, "upper_mark_eV": -2.0}}, "states_at_the_fermi_level_per_eV_per_atom": 0.39, "mean_states_per_eV_per_atom_in_ranges_from_the_fermi_level": {"−1.5 to 0 eV": 0.58, "−0.3 to 0 eV": 0.29, "0 to 0.3 eV": 0.31, "0 to 1.5 eV": 0.31}, "shares_at_the_fermi_level_percent": {"Ir 5d": 71, "Sn 5p": 12, "B 2p": 5, "Sn 5s": 4, "the rest": 8}, "states_at_the_fermi_level_per_eV_per_atom_of_its_element": {"Ir 5d": 0.55, "Sn 5s": 0.051, "Sn 5p": 0.17, "B 2p": 0.099}}, "structure": {"cell": {"a": 9.301, "c": 5.653}, "sites": [["Ir", "2b", 0, 0, 0], ["Ir", "12i", 0.1242, 0.3552, 0.0009], ["Sn", "2c", "1/3", "2/3", 0.25], ["Sn", "6h", 0.5017, 0.0916, 0.25], ["B", "6h", 0.0371, 0.8268, 0.25]], "relaxed_in": "r²SCAN", "starting_structure": "a measured one from the Crystallography Open Database"}, "ground_state": {"method": "r²SCAN", "program": "our DFT code", "energy_above_hull_meV_per_atom": 0, "magnetic_order": "none"}, "notes_on_the_results": {"notes": ["Within 1.5 eV of the Fermi level the density of states, per eV and atom and averaged over about 0.1 eV, is highest (1.08) at −1.35 eV. Within 1.5 eV of the Fermi level it is lowest (0.14) at +0.50 eV."]}, "run_times": {"this_property": ["Our DFT code, r²SCAN single point with density of states (28 atoms, 175 k-points, 768-point k-mesh for the density of states): 73 s on 16 vCPUs (AMD EPYC)."]}}